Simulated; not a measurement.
{"formula": "SrB6", "space_group": "Pm-3m", "property": "the gap, split-off energies, and Rashba and valley splittings of an insulator", "method": {"name": "a study of the band edges with spin–orbit coupling, starting from the crystal as relaxed in HSE06", "program": "dft", "settings": {"functional": "r2SCAN"}, "run_in": "r²SCAN with spin–orbit coupling", "as_run": ["The DFT code calculated the crystal again in r²SCAN with spin–orbit coupling, self-consistently and with no atom moved."], "in_general": "The DFT code finds the band edges self-consistently with spin–orbit coupling, on the ground state's structure. A Rashba or other linear coefficient is half the slope at which the spins' branches part, from where time reversal joins them. In r²SCAN, split-off energies lie typically 5% under the measurements in Carrier and Wei (arXiv:cond-mat/0403409). One giant Rashba splitting matches Sakano's photoemission (arXiv:1205.3005). The gaps are too narrow. The DFT code gives the levels and spins. Our own scripts take their differences and slopes, and take the crystal field out of a split-off energy by Hopfield's model."}, "notes": ["The DFT code calculated the crystal again in r²SCAN with spin–orbit coupling, self-consistently and with no atom moved."], "structure": {"cell": {"a": 4.183}, "sites": [["Sr", "1a", 0, 0, 0], ["B", "6f", 0.2039, 0.5, 0.5]], "relaxed_in": "HSE06", "starting_structure": "a measured one from the Crystallography Open Database"}, "values": {"band_gap_with_spin–orbit_coupling_in_r²SCAN_in_eV": 0, "split-off_energy_of_the_valence_edge_in_r²SCAN_in_eV": null, "spin_splitting_at_the_valence_edge_in_r²SCAN_in_meV": null, "linear_coefficient_of_the_valence_edge's_spin_splitting_in_r²SCAN_in_eV_Å": null, "share_of_Rashba's_pattern_in_the_valence_edge's_spins_in_r²SCAN_in_%": null, "share_of_the_valence_edge's_spins_on_one_axis_in_r²SCAN_in_%": null, "overall_share_of_the_valence_edge's_spins_on_one_axis_in_r²SCAN_in_%": null, "split-off_energy_of_the_conduction_edge_in_r²SCAN_in_eV": null, "spin_splitting_at_the_conduction_edge_in_r²SCAN_in_meV": null, "linear_coefficient_of_the_conduction_edge's_spin_splitting_in_r²SCAN_in_eV_Å": null, "share_of_Rashba's_pattern_in_the_conduction_edge's_spins_in_r²SCAN_in_%": null, "share_of_the_conduction_edge's_spins_on_one_axis_in_r²SCAN_in_%": null, "overall_share_of_the_conduction_edge's_spins_on_one_axis_in_r²SCAN_in_%": null, "valley_splitting_of_the_valence_edge_in_r²SCAN_in_meV": null}, "notes_on_the_results": {"notes": ["Band gap with the coupling: none, or under 0.05 eV, against none without it. So the crystal has no band edges to tell of in this functional."]}, "run_times": {"this_calculation": ["r²SCAN single point, 2 runs (7 atoms): 3 s (128 k-points) and 3 s (1,372 k-points) on 4 vCPUs (AMD EPYC).", "r²SCAN single point with band energies, 4 runs (7 atoms, 500 k-points): from 3 s (bands at 6 k-points) to 9 s (bands at 79 k-points) on 4 vCPUs (AMD EPYC), summing to 22 s.", "r²SCAN+SOC single point with band energies (7 atoms, 256 k-points, with a search for the band edges over many further k-points): 6 s on 16 vCPUs (Intel Xeon).", "Together these used 3.5 vCPU-minutes."]}}